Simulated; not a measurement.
{"material": "amorphous SiO₂/largely crystalline HfO₂ with an oxide layer of 50% Ca and 50% U", "family": "dipole layers between amorphous silica and largely crystalline hafnia", "design": {"dopant": "U", "codopant": "Ca", "share": 50}, "added_cations_1e14_per_cm2": {"Ca": 3.63, "U": 3.63}, "method": "Learned potentials made this structure. NEP89 quenched the two films, and PET-MAD relaxed them, and then, with every mass set to 25 u, melted the middle of the stack at 5000 K, held it at 3200 K for 4.5 ps, cooled it to 1400 K in 9 ps and then to 100 K, and relaxed it. r²SCAN at 500 eV (PAW, Γ point, dipole correction) then relaxed it for up to 12 steps, towards 0.12 eV/Å. Atoms tagged 0 stayed where the potentials put them, and those tagged 2 moved as one body. The undoped stacks' and crystalline oxides' values were calculated beforehand in the DFT code, with the same PAW files. A threshold shift is the vacuum step of a blank, which is the same stack with a layer of HfO₂, less this stack's.", "check_against_measurements": "This method missed its check: for six elements, differences between mean shifts were 0.32 V off, where 0.25 was allowed and predicting no change gives 0.44. That supports a large change's direction, and not its size. The other quantities are unchecked. No measured shift was compared for Ca. No measured shift was compared for U.", "limits": "There is no silicon channel, gate metal or fixed charge, and the layer was put at the interface by hand. The potentials have no explicit long-range electrostatics. PET-MAD's energies favour large dipoles more than r²SCAN's do, so it probably exaggerates differences between layers. The slab's free faces can set its gap. The melt's height is fixed by an assumed volume for each oxide, which the added thickness mostly repeats.", "note": "This is one small glass. Its step scatters from glass to glass by 0.6 to 1.2 V, depending on the layer, so only the mean of many is a prediction. A state's shares are as the DFT code divides it among the atoms, and another division would give other shares.", "zero_of_the_shifts": "The blank only adds HfO₂ to HfO₂, which should shift nothing, yet its vacuum step lies 0.26 ± 0.05 V from that of the stack with no layer, for an unknown cause. So the zero of these shifts is unsure by about that much, and those from the blank were mostly more negative than the measured ones.", "threshold_shift_of_all_cells_V": {"mean": -0.321, "standard_error": 0.074, "cells": 124, "mean_from_the_stack_with_no_layer": -0.041}, "r2SCAN": {"vacuum_step_hafnia_less_silica_eV": -0.201, "slab_gap_eV": 1.371, "highest_filled_state_shares": {"O": 0.93, "Si": 0.0, "Hf": 0.05, "U": 0.01, "Ca": 0.01}, "lowest_empty_state_shares": {"O": 0.11, "Si": 0.0, "Hf": 0.0, "U": 0.88, "Ca": 0.0}, "threshold_shift_V": -1.292, "largest_force_left_eV_per_angstrom": 0.549, "dopants": {"Ca": {"effective_coordination_number": 5.12, "oxygen_bond_angstrom": 2.397, "share_of_its_oxygens_on_Si": 0.37, "share_of_its_oxygens_on_Hf": 0.42}, "U": {"effective_coordination_number": 5.06, "oxygen_bond_angstrom": 2.048, "share_of_its_oxygens_on_Si": 0.05, "share_of_its_oxygens_on_Hf": 0.68}}, "Si_O_Si_bridges": 46, "oxygens_on_one_Si": 4, "O_O_bonds": 0}, "HSE06_on_that_structure": {"vacuum_step_hafnia_less_silica_eV": -0.267, "slab_gap_eV": 2.688}, "structure_from_the_learned_potentials": {"cell_angstrom": [10.5, 10.5, 30.0], "elements": "O Si Si O O Si Si O O Si O O Si O O O O O Si O O O O O O O O O Si O O Si O O O Si Si O O O Si O O O Si O O Si O O Si Si Si O Si O O O O Si O O Si Si Si O Si Si O O O O Hf Hf O Hf Hf O O O Hf Hf O O O O O O O O O O Hf O O O Hf Hf Hf O O O O O O Hf O Hf O O O O O O O O O Hf Hf Hf O O O Hf O O O Hf O O Hf Hf Hf O O Hf O O Hf O O Hf O Hf O U O O O O Ca O Ca U O Ca O Ca O O O U O O U O O O", "tags": "100010111110100100110000101010101110111100001000010111000110101000100110121112112212122212122221121221112221121211222221211111121211212222111122111111111111111111111111", "positions_angstrom": [[10.173, 10.449, 10.327], [2.773, 7.508, 6.363], [5.548, 6.995, 7.167], [3.584, 1.217, 8.108], [2.557, 1.734, 10.787], [3.217, 6.475, 8.873], [9.684, 5.578, 10.84], [4.646, 3.462, 13.575], [4.227, 10.325, 10.268], [4.53, 10.015, 11.837], [8.566, 2.357, 9.524], [2.497, 7.604, 7.962], [2.21, 1.328, 12.383], [8.548, 8.969, 6.205], [0.393, 4.509, 6.942], [10.35, 8.616, 12.43], [6.854, 7.806, 7.679], [10.115, 5.268, 9.304], [3.784, 1.299, 9.739], [4.702, 8.41, 11.98], [9.142, 8.653, 8.775], [6.147, 5.694, 6.405], [2.276, 0.732, 5.976], [8.913, 0.657, 7.742], [9.43, 4.038, 11.512], [10.33, 0.14, 5.598], [2.157, 1.293, 16.96], [8.212, 4.478, 7.649], [10.091, 10.168, 11.935], [4.796, 1.503, 5.826], [8.524, 6.578, 11.156], [2.027, 4.667, 6.895], [3.18, 6.718, 10.458], [8.561, 10.353, 12.408], [5.056, 2.258, 10.06], [0.05, 9.358, 9.196], [5.559, 3.79, 9.888], [3.345, 0.184, 12.719], [5.949, 0.12, 12.345], [2.232, 7.839, 12.48], [6.69, 4.342, 7.106], [7.545, 0.778, 5.482], [4.416, 7.71, 6.211], [2.776, 3.269, 6.486], [7.324, 0.578, 11.666], [5.593, 3.934, 8.248], [2.401, 5.958, 5.927], [9.656, 5.201, 7.757], [9.346, 6.672, 7.146], [7.569, 2.173, 11.963], [8.824, 0.057, 6.21], [5.103, 4.73, 12.701], [0.897, 7.66, 11.587], [0.918, 8.276, 10.082], [1.202, 10.078, 6.303], [2.55, 5.073, 8.383], [4.798, 6.534, 8.527], [0.562, 6.08, 11.578], [4.762, 4.564, 11.063], [6.364, 1.635, 6.239], [7.066, 4.176, 10.329], [6.475, 1.238, 7.821], [8.202, 3.195, 10.86], [3.366, 1.736, 6.592], [7.773, 1.135, 8.804], [0.888, 9.844, 7.893], [3.622, 7.195, 11.948], [8.456, 7.984, 7.471], [6.737, 3.186, 5.994], [4.178, 6.074, 12.945], [7.301, 0.235, 10.076], [1.851, 8.677, 5.71], [2.659, 1.114, 19.031], [4.565, 2.183, 24.092], [2.81, 4.479, 15.848], [9.739, 4.55, 17.429], [0.987, 8.662, 20.276], [2.814, 1.034, 24.517], [2.944, 7.426, 20.196], [1.057, 1.761, 20.237], [2.812, 10.1, 22.989], [6.318, 10.098, 22.988], [2.812, 4.678, 20.92], [4.565, 3.436, 22.511], [1.322, 7.745, 18.325], [6.317, 8.726, 24.458], [9.815, 8.725, 24.469], [8.076, 8.688, 22.506], [8.015, 4.252, 16.492], [2.813, 6.287, 24.518], [9.361, 0.814, 17.454], [4.565, 0.711, 22.702], [9.812, 4.845, 22.994], [8.064, 5.963, 22.698], [6.316, 1.034, 24.516], [2.804, 9.937, 20.848], [9.915, 0.903, 19.372], [4.564, 7.433, 24.089], [6.378, 4.865, 17.562], [1.057, 8.687, 22.506], [8.067, 3.438, 22.509], [9.974, 9.994, 20.832], [6.477, 6.819, 17.057], [9.757, 3.109, 18.976], [1.064, 0.714, 22.7], [2.811, 4.846, 22.996], [4.563, 5.96, 22.703], [1.076, 3.747, 20.294], [0.31, 3.412, 16.238], [6.316, 3.475, 24.464], [6.436, 3.099, 18.845], [8.067, 0.714, 22.697], [0.462, 9.739, 15.634], [4.408, 1.286, 15.272], [1.064, 3.436, 22.513], [2.81, 8.726, 24.457], [6.315, 6.285, 24.516], [8.067, 2.181, 24.091], [6.315, 4.847, 22.993], [4.492, 3.735, 20.166], [4.566, 8.686, 22.506], [8.01, 1.492, 20.066], [9.858, 6.486, 16.867], [0.004, 1.318, 15.997], [6.046, 10.106, 20.696], [2.064, 2.458, 13.54], [4.039, 10.038, 18.614], [8.066, 7.433, 24.089], [9.825, 6.125, 14.165], [9.81, 3.473, 24.467], [8.042, 3.582, 20.298], [7.461, 8.483, 17.125], [1.061, 7.434, 24.09], [2.745, 3.14, 19.0], [9.812, 6.282, 24.518], [9.815, 10.095, 22.991], [9.814, 1.03, 24.518], [1.062, 5.962, 22.702], [6.27, 0.955, 19.145], [1.04, 5.139, 18.676], [4.535, 1.719, 19.931], [8.243, 7.057, 20.234], [2.814, 3.476, 24.468], [1.064, 2.18, 24.095], [6.63, 4.991, 13.169], [3.577, 2.867, 15.456], [8.438, 8.317, 18.782], [0.729, 0.627, 12.512], [8.071, 5.356, 19.046], [1.757, 7.313, 15.634], [0.111, 3.842, 13.914], [10.116, 7.252, 20.608], [7.816, 6.862, 13.186], [2.63, 6.25, 18.157], [9.333, 2.039, 14.599], [7.111, 3.133, 14.666], [5.428, 3.71, 16.23], [2.414, 9.38, 16.877], [6.312, 4.537, 20.93], [6.578, 10.188, 17.644], [3.848, 7.512, 17.56], [4.529, 8.711, 20.223], [4.525, 5.131, 18.629], [1.079, 10.187, 18.804], [10.421, 7.713, 15.285], [9.765, 4.55, 20.966], [8.423, 8.36, 15.307], [6.077, 7.479, 20.23]]}, "structure_after_r2SCAN": {"cell_angstrom": [10.5, 10.5, 30.0], "elements": "O Si Si O O Si Si O O Si O O Si O O O O O Si O O O O O O O O O Si O O Si O O O Si Si O O O Si O O O Si O O Si O O Si Si Si O Si O O O O Si O O Si Si Si O Si Si O O O O Hf Hf O Hf Hf O O O Hf Hf O O O O O O O O O O Hf O O O Hf Hf Hf O O O O O O Hf O Hf O O O O O O O O O Hf Hf Hf O O O Hf O O O Hf O O Hf Hf Hf O O Hf O O Hf O O Hf O Hf O U O O O O Ca O Ca U O Ca O Ca O O O U O O U O O O", "tags": "100010111110100100110000101010101110111100001000010111000110101000100110121112112212122212122221121221112221121211222221211111121211212222111122111111111111111111111111", "positions_angstrom": [[10.142, 10.48, 10.276], [2.773, 7.508, 6.363], [5.548, 6.995, 7.167], [3.584, 1.217, 8.108], [2.514, 1.687, 10.664], [3.217, 6.475, 8.873], [9.641, 5.613, 10.817], [4.692, 3.394, 13.136], [4.268, 10.332, 10.247], [4.522, 10.019, 11.817], [8.561, 2.358, 9.529], [2.497, 7.604, 7.962], [2.168, 1.311, 12.236], [8.548, 8.969, 6.205], [0.393, 4.509, 6.942], [10.266, 8.65, 12.388], [6.854, 7.806, 7.679], [10.115, 5.268, 9.304], [3.809, 1.3, 9.712], [4.649, 8.423, 12.004], [9.142, 8.653, 8.775], [6.147, 5.694, 6.405], [2.276, 0.732, 5.976], [8.913, 0.657, 7.742], [9.378, 4.089, 11.478], [10.33, 0.14, 5.598], [1.987, 1.775, 16.315], [8.212, 4.478, 7.649], [10.046, 10.194, 11.878], [4.796, 1.503, 5.826], [8.535, 6.657, 11.159], [2.027, 4.667, 6.895], [3.116, 6.797, 10.437], [8.543, 10.448, 12.368], [5.034, 2.294, 10.086], [0.05, 9.358, 9.196], [5.55, 3.816, 9.855], [3.32, 0.206, 12.678], [5.933, 0.109, 12.354], [2.164, 7.884, 12.488], [6.69, 4.342, 7.106], [7.545, 0.778, 5.482], [4.416, 7.71, 6.211], [2.776, 3.269, 6.486], [7.277, 0.615, 11.647], [5.593, 3.934, 8.248], [2.401, 5.958, 5.927], [9.656, 5.201, 7.757], [9.346, 6.672, 7.146], [7.442, 2.221, 11.909], [8.824, 0.057, 6.21], [5.07, 4.82, 12.487], [0.827, 7.678, 11.605], [0.888, 8.274, 10.091], [1.202, 10.078, 6.303], [2.55, 5.073, 8.383], [4.798, 6.534, 8.527], [0.531, 6.078, 11.59], [4.711, 4.736, 10.855], [6.364, 1.635, 6.239], [7.053, 4.207, 10.294], [6.475, 1.238, 7.821], [8.169, 3.219, 10.844], [3.366, 1.736, 6.592], [7.773, 1.135, 8.804], [0.888, 9.844, 7.893], [3.543, 7.235, 11.936], [8.456, 7.984, 7.471], [6.737, 3.186, 5.994], [4.06, 6.055, 12.869], [7.265, 0.245, 10.066], [1.851, 8.677, 5.71], [2.313, 1.677, 18.433], [4.187, 2.787, 23.355], [2.466, 4.639, 14.805], [9.448, 5.043, 16.805], [0.591, 9.288, 19.566], [2.436, 1.639, 23.779], [2.487, 8.004, 19.541], [0.651, 2.401, 19.523], [2.434, 10.705, 22.251], [5.94, 10.703, 22.25], [2.444, 5.306, 20.16], [4.187, 4.04, 21.773], [0.895, 8.366, 17.57], [5.939, 9.33, 23.72], [9.437, 9.329, 23.731], [7.698, 9.292, 21.768], [7.736, 4.812, 15.825], [2.435, 6.891, 23.78], [9.118, 1.226, 16.734], [4.187, 1.316, 21.964], [9.434, 5.45, 22.256], [7.686, 6.568, 21.96], [5.938, 1.638, 23.778], [2.461, 10.538, 20.089], [9.519, 1.488, 18.674], [4.186, 8.038, 23.352], [6.08, 5.517, 16.844], [0.679, 9.292, 21.768], [7.689, 4.042, 21.771], [9.573, 10.589, 20.123], [6.213, 7.417, 16.152], [9.316, 3.661, 18.288], [0.686, 1.319, 21.962], [2.433, 5.451, 22.258], [4.185, 6.565, 21.965], [0.707, 4.377, 19.575], [0.058, 3.789, 15.801], [5.938, 4.08, 23.726], [5.999, 3.684, 18.137], [7.689, 1.319, 21.959], [0.682, 10.097, 15.094], [4.361, 1.538, 15.172], [0.686, 4.041, 21.776], [2.432, 9.331, 23.719], [5.937, 6.89, 23.778], [7.689, 2.786, 23.353], [5.937, 5.452, 22.255], [4.139, 4.328, 19.452], [4.188, 9.29, 21.768], [7.587, 2.054, 19.307], [9.362, 7.105, 16.581], [-0.069, 1.719, 15.414], [5.701, 10.646, 19.957], [2.009, 2.51, 13.289], [3.893, 10.836, 17.949], [7.688, 8.038, 23.351], [9.974, 6.513, 14.169], [9.432, 4.078, 23.729], [7.627, 4.129, 19.583], [7.217, 9.079, 16.492], [0.683, 8.039, 23.352], [2.431, 3.692, 18.273], [9.434, 6.886, 23.78], [9.437, 10.7, 22.253], [9.436, 1.635, 23.78], [0.684, 6.566, 21.964], [5.811, 1.533, 18.4], [0.715, 5.716, 17.955], [4.176, 2.337, 19.389], [7.876, 7.556, 19.653], [2.436, 4.08, 23.731], [0.686, 2.785, 23.358], [6.568, 5.157, 12.95], [3.458, 3.132, 14.995], [7.902, 8.906, 18.267], [0.736, 0.582, 12.437], [7.647, 5.91, 18.352], [1.859, 7.373, 15.548], [0.365, 4.354, 13.594], [9.746, 7.847, 19.87], [7.837, 6.972, 13.265], [2.354, 6.958, 17.597], [9.376, 2.422, 13.983], [7.066, 3.282, 14.284], [5.145, 4.271, 15.607], [2.983, 10.174, 15.892], [5.938, 5.164, 20.205], [6.304, 10.781, 16.895], [3.692, 8.36, 17.295], [4.188, 9.288, 19.51], [4.176, 5.788, 17.882], [0.717, 10.807, 18.158], [10.43, 8.177, 15.306], [9.364, 5.175, 20.218], [8.507, 8.972, 14.926], [5.643, 8.008, 19.618]]}, "run_times": ["melt and quench of 2 cells with the learned potential PET-MAD, 64 runs (168 atoms): 3,967 to 7,503 s each on 4 vCPUs (AMD EPYC).", "r²SCAN relaxation, 128 runs (168 atoms): 435 to 2,648 s each on 16 vCPUs (AMD EPYC, Intel Xeon).", "HSE06 single point, 4 runs (168 atoms): 721 to 2,052 s each on 16 vCPUs (AMD EPYC, Intel Xeon)."]}